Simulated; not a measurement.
{"formula": "Na2LiCrCl6", "space_group": "R3", "property": "orbital make-up of the electronic states", "method": {"name": "r²SCAN+U (U = 1 eV on Cr), with Löwdin's projections of the states", "program": "our DFT code", "known_error": "In our tests on eleven compounds of Cr to Ni, VASP's U, which acts on other orbitals than our DFT code's, gave the d states 1 to 9 points more of the valence edge, in one made the lowest empty state another band's, and moved the d states' centre up by up to 0.4 eV and the anion's p down by up to 0.6 in the five where those were compared, while another choice of orbitals often changes a share by 10 to 60% of itself."}, "notes": ["Our DFT code projects the states on free atoms' orbitals, made orthogonal by Löwdin's method, and our own script averages over energy, so counts and shares are approximate.", "A shell's centre is the mean energy of the middle 80% of its filled states, over all its element's atoms, and its marks are the means around their 10% and 90% points. Its count includes its share of the bonds, so a formally empty shell has one too.", "Energies are from the valence-band top, and states are counted down to −17 eV. A shell may have gaps between its marks, so its centre is a mean and needn't be a level. Weight in a distant band can pull a mark far out, and the centre too.", "The U lowers the filled states of the shell that it acts on and raises the empty ones, so these figures depend on its size.", "The shares of the highest filled and the lowest empty state are means over any states that are degenerate with them. Those within 0.3 eV can differ, since a flatter band nearby can outweigh that state.", "The rest of the states lies in shells that aren't named, such as most elements' outer s, or in no orbital, as between the atoms. Most metals' empty p shells aren't projected on, so their neighbours' counts and shares take in part of that weight.", "The remaining notes are on the crystal's structure and ground state.", "In our tests on five chlorides and bromides, the gap in r²SCAN with a U was up to 1.5 eV too narrow.", "r²SCAN+U can choose the wrong magnetic order, or give one to a crystal that really has none."], "caution": "The crystal's structure or ground state is in some doubt; see the notes after the results.", "values": {"filled_shells": {"Cr 3d": {"electrons_per_atom": 4.4, "centre_eV": -1.91, "lower_mark_eV": -4.1, "upper_mark_eV": -0.2}, "Cl 3p": {"electrons_per_atom": 5.6, "centre_eV": -1.5, "lower_mark_eV": -3.0, "upper_mark_eV": -0.4}}, "shares_within_0.3_eV_of_the_valence_band_top_percent": {"Cl 3p": 75, "Cr 3d": 23, "the rest": 2}, "shares_within_0.3_eV_of_the_conduction_band_bottom_percent": {"Cr 3d": 61, "Cl 3p": 32, "the rest": 7}, "shares_of_the_highest_filled_state_percent": {"Cl 3p": 61, "Cr 3d": 37, "the rest": 2}, "shares_of_the_lowest_empty_state_percent": {"Cr 3d": 63, "Cl 3p": 27, "the rest": 9}, "other_spins_edge_below_the_valence_band_top_eV": 0.23, "other_spins_edge_above_the_conduction_band_bottom_eV": 1.39, "top_and_bottom_have_opposite_spins": false}, "structure": {"cell": {"a": 6.636, "c": 17.102}, "sites": [["Na", "3a", 0, 0, 0], ["Na", "3a", 0, 0, 0.4896], ["Li", "3a", 0, 0, 0.2123], ["Cr", "3a", 0, 0, 0.6981], ["Cl", "9b", 0.0159, 0.4031, 0.4424], ["Cl", "9b", 0.0688, 0.7108, 0.2818]], "relaxed_in": "r²SCAN+U (U = 1 eV on Cr)", "starting_structure": "a calculated one from the Alexandria database"}, "ground_state": {"method": "r²SCAN+U", "program": "our DFT code", "energy_above_hull_meV_per_atom": 27, "magnetic_order": "ferromagnetic", "kind_of_order_is_decided_in_this_method": false}, "notes_on_the_results": {"notes": ["The remaining notes are on the crystal's structure and ground state.", "The magnetic order is undecided, since the lowest states are too close to rank with confidence.", "The gap depends on the order: in r²SCAN+U and on the same k-points, another state, with opposed spins and no net moment, has a gap that is 0.09 eV wider."]}, "run_times": {"this_property": ["Our DFT code, r²SCAN+U single point with density of states (10 atoms, 5×5×5 k-mesh, 10×10×10 k-mesh for the density of states, spin-polarised): 25 s on 16 vCPUs (AMD EPYC)."]}}